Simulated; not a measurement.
{"formula": "Sr3In2Bi4", "space_group": "C2/c", "property": "relaxed structure and formation energy", "method": {"name": "r²SCAN+rVV10", "program": "our DFT code"}, "notes": ["The values with spin–orbit coupling rest on a further run, with no atom moved. All the others leave it out. In our tests on six compounds, our DFT code and VASP differed by 0.01 eV per atom on average in the coupling's effect on the formation energy.", "The hull is built from a list of measured and predicted phases of these elements, in the same method. Most of those were relaxed by a learned potential and then loosely by DFT, which in a few left the potential's cell as it was.", "Without spin–orbit coupling, which lowers free atoms of Tl, Pb, Bi and Po, the cohesive energy is too high.", "A label such as Sr1 counts that element's sites, in the structure's order.", "The formation energy is relative to fcc Sr (ferromagnetic in r²SCAN+rVV10, unlike the real metal; the moments lower that metal by about 8 meV per Sr atom), fcc In and rhombohedral Bi."], "caution": "Some of these results are doubtful; see the notes after them.", "structure": {"cell": {"a": 14.956, "b": 11.765, "c": 7.458, "beta": 86.71}, "sites": [["Sr", "4e", 0, 0.0994, 0.25], ["Sr", "8f", 0.1263, 0.3773, 0.5267], ["In", "8f", 0.2046, 0.1249, 0.917], ["Bi", "8f", 0.1036, 0.3334, 0.0316], ["Bi", "8f", 0.1493, 0.0962, 0.5553]], "relaxed_in": "r²SCAN+rVV10", "before_relaxation": {"source": "a guess, made by putting other elements into a known structure and scaling its cell", "space_group": "C2/c", "cell": {"a": 15.173, "b": 11.76, "c": 7.674, "beta": 90.32}, "sites": [["Sr", "4e", 0, 0.0991, 0.25], ["Sr", "8f", 0.123, 0.3708, 0.5453], ["In", "8f", 0.2036, 0.1223, 0.9153], ["Bi", "8f", 0.1175, 0.3247, 0.0263], ["Bi", "8f", 0.1585, 0.0843, 0.5696]]}}, "values": {"formation_energy_eV_per_atom": -0.71, "energy_above_hull_meV_per_atom": 43, "cohesive_energy_eV_per_atom": 3.08, "band_gap_eV": 0.0, "states_at_fermi_level_per_eV_per_atom": 0.006, "unenhanced_sommerfeld_coefficient_mJ_per_K2_per_mol_of_atoms": 0.015, "density_g_per_cm3": 6.73, "volume_Å3_per_atom": 36.39, "magnetic_order": "none", "formation_energy_with_spin_orbit_eV_per_atom": -0.698, "band_gap_with_spin_orbit_eV": 0.0, "states_at_fermi_level_with_spin_orbit_per_eV_per_atom": 0.03, "dimensions_of_bonding": 3, "is_polar": false, "nearest_neighbours_Å": {"In–Bi": 2.89, "Sr–Bi": 3.28}, "neighbours": {"Sr1": "6 Bi (2 at 3.28, 2 at 3.47 and 2 at 3.51 Å) and 2 In at 3.84 Å", "Sr2": "6 Bi at 3.33 to 3.80 Å and 1 In at 3.90 Å", "In": "4 Bi at 2.89 to 2.98 Å, 1 In at 3.50 Å and 2 Sr at 3.84 and 3.90 Å", "Bi1": "2 In at 2.96 and 2.98 Å (72° apart) and 5 Sr at 3.42 to 3.80 Å", "Bi2": "2 In at 2.89 and 2.90 Å (110° apart) and 4 Sr at 3.28 to 3.47 Å"}, "lowest_mixture_of_other_formulas": [{"formula": "Sr5In2Bi6", "space_group": "Pbam", "share_of_atoms": 0.722, "formation_energy_eV_per_atom": -0.859, "structure_is_from": "the Materials Project"}, {"formula": "SrIn2Bi2", "space_group": "P6_3/mmc", "share_of_atoms": 0.278, "formation_energy_eV_per_atom": -0.474, "structure_is_by_analogy": true}], "energy_above_that_mixture_meV_per_atom": 43}, "notes_on_the_results": {"notes": ["DFT reaches this structure both by itself and after a learned potential has taken the relaxation's first steps. No distortion of lower symmetry was looked for, except any that an order of spins or orbitals brings, so the crystal may be unstable against one.", "The states at the Fermi level are averaged over about 0.1 eV. The mesh of k-points doesn't resolve so few, so they and the Sommerfeld coefficient are only rough.", "Another structure of this formula, one built by analogy with a form of Sr₃In₂P₄, in space group Pnnm, lies 36 meV per atom below the crystal. That structure has a formation energy of −0.746 eV per atom and 35.6 Å³ per atom, and is listed with 18 atoms in its primitive cell. On its own mesh of k-points, that structure's gap is zero in r²SCAN+rVV10.", "No moments survive from a start with parallel spins.", "Any gap is under 0.05 eV, as the valence and conduction bands touch or nearly do. They are at most 0.04 eV apart.", "With spin–orbit coupling any gap is at most 0.05 eV.", "Its bands, in r²SCAN+rVV10, touch or overlap only slightly, and that functional can close a real gap."], "on_the_method": {"known_error": "On compounds with a large volume per atom in our tests, it missed measured formation enthalpies by 0.06 eV per atom and volumes by 1.7% on average. Its competing phases and elements may have used any of our builds. Put on one zero, their energies agreed within 0.13 meV per atom in nine of ten, but about one magnetic run in fifty ended in another state."}}, "run_times": {"relaxation_and_ground_state": ["The learned potential PET-MAD, first guess at the structure, which DFT may not use (18 atoms): 10 s on 4 vCPUs (AMD EPYC).", "Our DFT code, r²SCAN+rVV10 single point, 4 runs (18 atoms): from 12 s (54 k-points, spin-polarised, light settings) to 20 s (16 k-points, spin-polarised) on 16 vCPUs (Intel Xeon), summing to 59 s.", "Our DFT code, r²SCAN+rVV10 relaxation, 4 runs (18 atoms): from 11 s (24 k-points, 2 steps) to 82 s (72 k-points, 8 steps) on 16 vCPUs (Intel Xeon), summing to 2.6 min.", "Our DFT code, r²SCAN+rVV10 single point with band energies, 2 runs (18 atoms, 80 k-points): 18 s (bands at 5 k-points) and 62 s (bands at 125 k-points) on 16 vCPUs (Intel Xeon).", "Our DFT code, r²SCAN+rVV10 single point with density of states (18 atoms, 36 k-points, 288-point k-mesh for the density of states): 57 s on 16 vCPUs (Intel Xeon).", "Our DFT code, r²SCAN+rVV10+SOC single point with density of states (18 atoms, 36 k-points, 288-point k-mesh for the density of states): 29 min on 16 vCPUs (Intel Xeon).", "Our DFT code, r²SCAN+rVV10+SOC single point with band energies (18 atoms, 36 k-points, bands at 12 k-points): 46 s on 16 vCPUs (Intel Xeon).", "Together these used 9.4 vCPU-hours."]}}